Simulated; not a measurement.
{"formula": "Be(OH)2", "space_group": "P2_12_12_1", "property": "Pockels effect", "method": {"name": "r²SCAN perturbation theory for χ⁽²⁾, the Raman tensors, the Born charges and the vibrations at Γ, in a clamped cell at 0 K and at low optical frequency", "program": "The DFT code, with our own scripts for combining those by Veithen, Gonze and Ghosez's formula", "known_error": "In our tests on ten bulk crystals with gaps over 1.5 eV in r²SCAN, a main entry was typically 16% from the measured one and 0.6 to 1.3 times it, but three or four times off against films of AlN and GaN, and other entries were rougher."}, "notes": ["r is in Voigt's notation, with x, y and z along a, b and c. Symmetry gives the entries that aren't listed, and all change sign in the inverted crystal.", "Each largest value is over all polarisations of the light and directions of the field. The field's sense, which isn't given, is the one that makes r positive, and its parts' signs follow that.", "A field E changes the refractive index n by −n³rE/2.", "The groups that contain hydrogen are held in one orientation here. In a real crystal such groups often turn or are disordered, which can average their share of the effect away.", "The remaining notes are on the crystal's structure and ground state.", "The gap in r²SCAN is typically 20 to 30% too narrow, by our tests."], "structure": {"cell": {"a": 4.506, "b": 4.632, "c": 6.964}, "sites": [["Be", "4a", 0.0373, 0.1992, 0.1265], ["O", "4a", 0.1573, 0.9059, 0.2274], ["O", "4a", 0.1811, 0.6099, 0.5513], ["H", "4a", 0.1443, 0.0781, 0.7822], ["H", "4a", 0.2277, 0.4067, 0.5701]], "relaxed_in": "r²SCAN", "starting_structure": "a measured one from the Crystallography Open Database"}, "values": {"largest_r_pm_per_V": 0.66, "largest_n3r_pm_per_V": 2.48, "largest_n3r_over_the_permittivity_along_the_field_pm_per_V": 0.53, "of_the_largest_r": {"light_polarised": "at θ = 65° from z and φ = 46° from x", "field": "at θ = 37° from z and φ = 42° from x", "electrons_part_pm_per_V": 0.31, "ions_part_pm_per_V": 0.35, "clamped_permittivity_along_the_field": 4.82, "vibrations_that_give_most": [{"frequency_cm-1": 437, "part_pm_per_V": 0.13, "kinetic_energy": "82% on O and 13% on Be"}, {"frequency_cm-1": 597, "part_pm_per_V": 0.12, "kinetic_energy": "81% on H and 13% on Be"}, {"frequency_cm-1": 744, "part_pm_per_V": -0.11, "kinetic_energy": "66% on Be and 31% on O"}]}, "of_the_largest_n3r_over_the_permittivity": {"light_polarised": "at θ = 58° from z and φ = 44° from x", "field": "at θ = 54° from z and φ = 49° from x", "refractive_index": 1.552, "r_pm_per_V": 0.65, "electrons_part_pm_per_V": 0.32, "ions_part_pm_per_V": 0.33, "clamped_permittivity_along_the_field": 4.6}, "r_pm_per_V": {"r63": 0.65, "r41": 0.54, "r52": 0.5}, "electrons_parts_pm_per_V": {"r63": 0.28, "r41": 0.28, "r52": 0.28}, "ions_parts_pm_per_V": {"r63": 0.37, "r41": 0.26, "r52": 0.22}, "refractive_indices_for_light_polarised": {"along a": 1.558, "along b": 1.549, "along c": 1.547}}, "measured": ["Measured: refractive index 1.544 (behoite (β), mean or single listed index)."], "ground_state": {"method": "r²SCAN", "program": "dft", "energy_above_hull_meV_per_atom": 0, "magnetic_order": "none"}, "notes_on_the_results": {"notes": ["The electrons' response keeps r²SCAN's own gap, which is about 6.2 eV on its k-mesh, though a mesh can miss the band edges. The cell is clamped, as above its acoustic resonances, so the part that a piezoelectric strain adds is left out.", "The product n³r is largest for about the same light and field as r."]}, "run_times": {"this_property": ["r²SCAN DFPT Raman tensors and χ⁽²⁾ with their ground state (20 atoms, 48 k-points, 75-point k-mesh for the density and further k-points of its own for the field's response): 22 s on 16 vCPUs (Intel Xeon).", "r²SCAN DFPT Γ-point phonons, permittivity and Born charges with their ground state (20 atoms, 72 k-points, further k-points of its own for the field's response): 14 s on 16 vCPUs (AMD EPYC).", "Together these used 9.6 vCPU-minutes."]}}